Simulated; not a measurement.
{"formula": "BiAuTe", "space_group": "P3m1", "property": "Mössbauer parameters", "of": {"nucleus": "197Au"}, "method": {"name": "r²SCAN+rVV10", "program": "dft", "known_error": "Those of linear gold(I) were 11 to 38% too small, and those of square-planar gold(III) up to 1.9 mm/s off, most of all where the measured one is near zero."}, "notes": ["Spin–orbit coupling is left out, which can move the gradients at and beside Bi, Au and Te. In our tests it moved some heavy elements' by next to nothing, and Bi's in Bi₂Se₃ by over half.", "The line was fitted to shifts from −1.47 to +2.45 mm/s, so one outside that range may be further off."], "structure": {"cell": {"a": 4.213, "c": 5.228}, "sites": [["Bi", "1a", 0, 0, 0], ["Au", "1b", "1/3", "2/3", 0.2931], ["Te", "1c", "2/3", "1/3", 0.5802]], "relaxed_in": "r²SCAN+rVV10", "starting_structure": "a calculated one from the Alexandria database"}, "values": {"sites": {"Au": {"isomer_shift_mm_per_s": null, "quadrupole_splitting_mm_per_s": 0.08, "Vzz_1e21_V_per_m2": 0.75, "asymmetry": 0, "Vzz_axis": "along c"}}}, "ground_state": {"method": "r²SCAN+rVV10", "program": "dft", "energy_above_hull_meV_per_atom": 43, "magnetic_order": "none"}, "notes_on_the_results": {"notes": ["The parameters are for atoms at rest. Velocities are for the γ ray of 77.3 keV. The splitting has the sign of eQVzz, for the ground level's tabulated quadrupole moment Q of +547 mb (Stone, IAEA, INDC(NDS)-0833, 2021).", "At Au the isomer shift comes out as +2.64 mm/s.", "At Au, a coarser mesh of k-points changes the quadrupole splitting by 0.01 mm/s.", "By Löwdin's projections in the DFT code, Au's d orbitals hold 9.62 electrons, and dxy + dx²−y² − (dxz + dyz)/2 − dz² is −0.01, with z along the axis of Vzz. These counts move charge from anions to cations, so they compare only between sites with like neighbours, and to about 0.03 electron. A positive imbalance makes Vzz more positive, but uneven p orbitals, which aren't counted, often outweigh it.", "The isomer shift is against a source in Pt, from the density at the nucleus by a straight line that is fitted to the measured shifts of 12 sites. It misses those by nearly a fifth of their range, so the shift isn't given as a value."]}, "run_times": {"this_property": ["r²SCAN+rVV10 single point with electric field gradients (3 atoms, 13,122 k-points): 3.1 min on 4 vCPUs (Intel Xeon).", "r²SCAN+rVV10 single point with electric field gradients on a coarser k-mesh as a check (3 atoms, 5,808 k-points): 48 s on 4 vCPUs (Intel Xeon).", "r²SCAN+rVV10 single point (3 atoms, 3,159 k-points): 32 s on 4 vCPUs (AMD EPYC).", "Together these used 18 vCPU-minutes."]}}